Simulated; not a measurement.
{"formula": "RuAsS", "space_group": "P2_1/c", "property": "electronic permittivity and Born charges", "method": {"name": "HSE06 perturbation theory, with the ions held, on the structure from r²SCAN", "program": "dft", "known_error": "In our tests of HSE06 on 19 crystals without moments, the electronic permittivity was typically 2% from the measured one, and at worst 35% too low."}, "notes": ["The indices and the reflectance, at normal incidence, hold well below the gap and above the vibrations, and the polarisability is by Clausius and Mossotti's relation. A single permittivity is a mean over directions, and the single index and the reflectance follow from the mean electronic permittivity. The principal indices are listed lowest first, and the birefringence is their spread.", "Tensors have x along a and y in the plane of a and b, and a Born tensor is that of the atom at its site's listed position, with a row for each direction of the field.", "The structure's stability wasn't tested in HSE06."], "caution": "Some of these results are doubtful; see the notes after them.", "values": {"electronic_permittivity": 15.6, "refractive_index": 3.95, "principal_refractive_indices": [3.879, 3.909, 4.065], "birefringence": 0.186, "reflectance_below_the_gap": 0.355, "electronic_polarisability_Å3_per_formula_unit": 9.65, "electronic_permittivity_tensor": [[15.4, 0, 0.6], [0, 15.3, 0], [0.6, 0, 16.2]], "born_charges_e": [{"site": "Ru", "mean": -4.87, "tensor": [[-4.99, -0.06, -0.37], [-0.45, -4.28, 0.46], [-0.2, -0.03, -5.35]]}, {"site": "As", "mean": 3.02, "tensor": [[3.03, 0.39, 0.29], [0.33, 2.72, -0.37], [-0.24, -0.07, 3.32]]}, {"site": "S", "mean": 1.85, "tensor": [[1.95, -0.03, 0.08], [0.01, 1.56, -0.21], [0.45, -0.14, 2.03]]}]}, "structure": {"cell": {"a": 5.924, "b": 5.91, "c": 5.97, "beta": 111.15}, "sites": [["Ru", "4e", 0.216, 0.0052, 0.2036], ["As", "4e", 0.35, 0.6259, 0.1283], ["S", "4e", 0.1573, 0.126, 0.815]], "relaxed_in": "r²SCAN", "starting_structure": "a calculated one from the Materials Project"}, "ground_state": {"method": "r²SCAN", "program": "dft", "energy_above_hull_meV_per_atom": 0, "magnetic_order": "none"}, "notes_on_the_results": {"notes": ["Where the gap without exact exchange is narrow or closed, as it is here, HSE06's electronic permittivity can be far off.", "The remaining notes are on the crystal's structure and ground state.", "At its size, the gap in r²SCAN is typically 20 to 40% too narrow, by our tests, and can be under half the real one."]}, "run_times": {"this_property": ["HSE06 single point (12 atoms, 40 k-points): 19 s on 16 vCPUs (AMD EPYC).", "HSE06 DFPT permittivity and Born charges with their ground state (12 atoms, 40 k-points, further k-points of its own for the field's response): 2.7 min on 16 vCPUs (AMD EPYC).", "Together these used 49 vCPU-minutes."]}}